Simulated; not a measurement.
{"material": "amorphous SiO₂/largely crystalline HfO₂ with an oxide layer of 75% Li and 25% Ga", "family": "dipole layers between amorphous silica and largely crystalline hafnia", "design": {"dopant": "Li", "codopant": "Ga", "share": 25}, "added_cations_1e14_per_cm2": {"Ga": 1.81, "Li": 5.44}, "method": "Learned potentials made this structure. NEP89 quenched the two films, and PET-MAD relaxed them, and then, with every mass set to 25 u, melted the middle of the stack at 5000 K, held it at 3200 K for 4.5 ps, cooled it to 1400 K in 9 ps and then to 100 K, and relaxed it. r²SCAN at 500 eV (PAW, Γ point, dipole correction) then relaxed it for up to 12 steps, towards 0.12 eV/Å. Atoms tagged 0 stayed where the potentials put them, and those tagged 2 moved as one body. The undoped stacks' and crystalline oxides' values were calculated beforehand in the DFT code, with the same PAW files. A threshold shift is the vacuum step of a blank, which is the same stack with a layer of HfO₂, less this stack's.", "check_against_measurements": "This method missed its check: for six elements, differences between mean shifts were 0.32 V off, where 0.25 was allowed and predicting no change gives 0.44. That supports a large change's direction, and not its size. The other quantities are unchecked. No measured shift was compared for Ga. No measured shift was compared for Li.", "limits": "There is no silicon channel, gate metal or fixed charge, and the layer was put at the interface by hand. The potentials have no explicit long-range electrostatics. PET-MAD's energies favour large dipoles more than r²SCAN's do, so it probably exaggerates differences between layers. The slab's free faces can set its gap. The melt's height is fixed by an assumed volume for each oxide, which the added thickness mostly repeats.", "note": "This is one small glass. Its step scatters from glass to glass by 0.6 to 1.2 V, depending on the layer, so only the mean of many is a prediction. A state's shares are as the DFT code divides it among the atoms, and another division would give other shares.", "zero_of_the_shifts": "The blank only adds HfO₂ to HfO₂, which should shift nothing, yet its vacuum step lies 0.26 ± 0.05 V from that of the stack with no layer, for an unknown cause. So the zero of these shifts is unsure by about that much, and those from the blank were mostly more negative than the measured ones.", "threshold_shift_of_all_cells_V": {"mean": -0.715, "standard_error": 0.075, "cells": 126, "mean_from_the_stack_with_no_layer": -0.449}, "r2SCAN": {"vacuum_step_hafnia_less_silica_eV": -1.386, "slab_gap_eV": 3.611, "highest_filled_state_shares": {"O": 0.94, "Si": 0.05, "Hf": 0.0, "Li": 0.02, "Ga": 0.0}, "lowest_empty_state_shares": {"O": 0.4, "Si": 0.0, "Hf": 0.6, "Li": 0.0, "Ga": 0.0}, "threshold_shift_V": -0.028, "largest_force_left_eV_per_angstrom": 0.103, "dopants": {"Ga": {"effective_coordination_number": 4.3, "oxygen_bond_angstrom": 1.87, "share_of_its_oxygens_on_Si": 0.44, "share_of_its_oxygens_on_Hf": 0.67}, "Li": {"effective_coordination_number": 2.79, "oxygen_bond_angstrom": 1.927, "share_of_its_oxygens_on_Si": 0.5, "share_of_its_oxygens_on_Hf": 0.61}}, "Si_O_Si_bridges": 40, "oxygens_on_one_Si": 16, "O_O_bonds": 0}, "structure_from_the_learned_potentials": {"cell_angstrom": [10.5, 10.5, 28.0], "elements": "O O O O O Si Si O Si Si Si O Si Si O O O Si O Si Si O O Si Si Si O O O O O Si O O O O O O O O Si O O O Si O O O O O O O O Si O O O Si Si O Si Si Si O Si O Si O O O O O Hf O O O Hf O Hf O O O O O O O Hf O O O Hf Hf O O O O Hf O O O O O O Hf Hf O Hf O Hf O O Hf O O Hf Hf O O Hf O Hf O Hf O Hf O Hf O O Hf O Hf O O Hf O O O O O O O Hf Hf O O O O O Li O Li Li Ga Li Ga Li Li", "tags": "10101100000011110010110100110001001100111010000101011100101101001011011021122222121211221221222121211111111222211122211221121112221212122121121111111111111111", "positions_angstrom": [[0.532, 6.943, 11.261], [6.463, 9.793, 5.403], [5.763, 0.67, 13.462], [7.145, 3.904, 5.784], [0.577, 3.864, 17.741], [9.336, 0.886, 9.205], [5.062, 9.721, 6.241], [4.737, 3.018, 6.327], [2.286, 0.317, 6.32], [1.471, 7.931, 7.589], [6.609, 5.971, 8.676], [3.157, 4.156, 8.057], [9.754, 1.556, 13.887], [9.578, 6.21, 11.324], [1.527, 8.022, 9.234], [0.015, 1.938, 15.283], [5.326, 6.929, 8.301], [5.747, 4.28, 6.518], [8.947, 2.87, 13.445], [3.699, 2.698, 7.516], [1.93, 7.07, 10.487], [4.886, 4.0, 10.519], [3.79, 0.089, 5.684], [4.711, 1.821, 13.056], [8.681, 3.822, 6.351], [6.807, 9.943, 8.67], [10.091, 10.415, 10.186], [6.669, 8.221, 12.42], [4.597, 8.189, 6.131], [6.177, 4.528, 8.069], [0.676, 4.201, 8.695], [4.185, 2.639, 10.258], [8.748, 3.639, 7.971], [8.982, 10.395, 5.464], [9.466, 5.677, 12.787], [6.608, 6.34, 10.299], [1.889, 9.407, 7.032], [8.011, 6.479, 7.955], [9.69, 2.361, 9.932], [7.683, 0.746, 9.13], [2.166, 4.217, 9.315], [4.516, 2.015, 8.735], [7.101, 1.916, 17.686], [9.978, 0.842, 7.68], [9.97, 1.032, 6.064], [5.452, 10.163, 7.78], [8.366, 7.775, 5.641], [2.473, 2.91, 10.232], [2.732, 6.909, 7.337], [3.018, 7.63, 11.555], [0.962, 0.732, 5.456], [1.133, 7.559, 16.521], [4.36, 1.566, 11.472], [3.536, 7.28, 13.095], [9.45, 2.54, 5.704], [2.49, 1.681, 7.194], [8.707, 7.561, 10.949], [7.912, 9.303, 5.982], [7.088, 7.812, 10.945], [6.598, 8.976, 9.936], [9.066, 6.73, 6.695], [5.497, 4.88, 13.738], [4.341, 6.862, 6.992], [4.889, 5.607, 6.087], [1.213, 8.018, 14.907], [9.337, 5.275, 6.014], [9.706, 3.822, 9.243], [3.366, 1.719, 13.976], [0.046, 7.358, 7.025], [2.477, 5.616, 10.079], [9.301, 5.032, 10.24], [7.828, 9.237, 7.615], [9.459, 9.294, 21.057], [4.996, 5.2, 15.215], [4.232, 8.537, 13.757], [0.072, 0.545, 20.778], [6.79, 7.544, 22.148], [5.639, 2.294, 22.588], [4.199, 2.293, 21.068], [2.831, 9.286, 22.53], [1.815, 9.514, 14.929], [0.387, 5.795, 22.593], [4.505, 0.318, 16.954], [5.639, 5.798, 22.588], [5.263, 3.337, 13.309], [9.297, 2.228, 18.926], [6.791, 4.045, 22.153], [2.83, 5.789, 22.541], [4.097, 9.172, 18.907], [0.072, 4.043, 20.781], [9.456, 2.295, 21.06], [2.652, 7.579, 18.42], [2.794, 0.543, 20.583], [5.319, 4.043, 20.772], [2.83, 2.285, 22.546], [4.484, 5.934, 12.856], [9.458, 5.795, 21.056], [3.648, 2.38, 18.862], [0.387, 2.292, 22.597], [8.586, 4.488, 16.51], [6.041, 4.259, 17.983], [2.205, 6.977, 14.063], [9.132, 7.668, 16.888], [1.807, 0.972, 14.857], [8.891, 4.616, 14.328], [0.178, 5.258, 15.214], [10.346, 5.637, 17.114], [5.32, 7.541, 20.762], [4.202, 5.791, 21.067], [2.797, 7.531, 20.582], [8.078, 2.298, 22.525], [7.914, 7.594, 18.498], [6.914, 9.476, 18.2], [3.098, 4.615, 16.783], [1.539, 7.54, 22.167], [1.537, 4.04, 22.173], [8.047, 4.044, 20.568], [3.863, 5.831, 18.958], [4.893, 5.612, 17.1], [8.047, 0.549, 20.568], [6.788, 0.545, 22.151], [8.912, 5.754, 18.815], [3.033, 0.503, 18.307], [8.078, 9.295, 22.518], [2.354, 4.199, 18.515], [1.295, 6.081, 18.601], [8.256, 0.541, 18.413], [2.794, 4.032, 20.589], [0.388, 9.292, 22.595], [4.204, 9.291, 21.059], [0.591, 1.112, 13.06], [1.539, 0.541, 22.169], [10.173, 8.169, 14.399], [0.075, 7.545, 20.773], [7.91, 3.77, 18.256], [5.639, 9.294, 22.581], [8.079, 5.798, 22.52], [9.337, 9.183, 19.005], [8.049, 7.542, 20.566], [3.906, 7.557, 16.832], [6.311, 7.079, 17.525], [5.317, 0.545, 20.766], [8.673, 9.219, 15.204], [5.336, 9.026, 17.012], [7.065, 5.201, 13.745], [9.423, 10.315, 16.746], [1.591, 9.374, 18.393], [1.89, 1.236, 16.888], [6.637, 9.045, 15.279], [0.227, 2.189, 17.088], [8.772, 0.261, 14.047], [10.136, 8.854, 10.944], [2.156, 5.155, 15.146], [5.81, 9.386, 13.554], [0.639, 1.304, 11.156], [0.036, 8.969, 17.539], [5.274, 2.313, 17.54], [4.7, 5.656, 10.914]]}, "structure_after_r2SCAN": {"cell_angstrom": [10.5, 10.5, 28.0], "elements": "O O O O O Si Si O Si Si Si O Si Si O O O Si O Si Si O O Si Si Si O O O O O Si O O O O O O O O Si O O O Si O O O O O O O O Si O O O Si Si O Si Si Si O Si O Si O O O O O Hf O O O Hf O Hf O O O O O O O Hf O O O Hf Hf O O O O Hf O O O O O O Hf Hf O Hf O Hf O O Hf O O Hf Hf O O Hf O Hf O Hf O Hf O Hf O O Hf O Hf O O Hf O O O O O O O Hf Hf O O O O O Li O Li Li Ga Li Ga Li Li", "tags": "10101100000011110010110100110001001100111010000101011100101101001011011021122222121211221221222121211111111222211122211221121112221212122121121111111111111111", "positions_angstrom": [[0.414, 6.74, 11.25], [6.463, 9.793, 5.403], [5.332, 0.334, 13.472], [7.145, 3.904, 5.784], [0.059, 3.174, 17.508], [9.301, 0.854, 9.18], [5.062, 9.721, 6.241], [4.737, 3.018, 6.327], [2.286, 0.317, 6.32], [1.471, 7.931, 7.589], [6.609, 5.971, 8.676], [3.157, 4.156, 8.057], [9.335, 0.982, 13.652], [9.435, 6.064, 11.344], [1.459, 7.972, 9.246], [-0.483, 1.326, 15.09], [5.326, 6.929, 8.301], [5.747, 4.28, 6.518], [8.618, 2.332, 13.144], [3.699, 2.698, 7.516], [1.81, 7.001, 10.496], [4.985, 3.793, 10.676], [3.79, 0.089, 5.684], [4.28, 1.45, 12.996], [8.681, 3.822, 6.351], [6.807, 9.943, 8.67], [9.993, 10.301, 10.118], [6.436, 8.039, 12.414], [4.597, 8.189, 6.131], [6.177, 4.528, 8.069], [0.676, 4.201, 8.695], [4.16, 2.534, 10.281], [8.748, 3.639, 7.971], [8.982, 10.395, 5.464], [9.188, 5.325, 12.698], [6.555, 6.283, 10.291], [1.889, 9.407, 7.032], [8.011, 6.479, 7.955], [9.723, 2.308, 9.912], [7.648, 0.77, 9.105], [2.161, 4.209, 9.305], [4.516, 2.015, 8.735], [6.59, 1.236, 17.355], [9.978, 0.842, 7.68], [9.97, 1.032, 6.064], [5.452, 10.163, 7.78], [8.366, 7.775, 5.641], [2.482, 2.926, 10.229], [2.732, 6.909, 7.337], [2.807, 7.587, 11.634], [0.962, 0.732, 5.456], [0.659, 6.962, 16.319], [4.132, 1.319, 11.371], [3.255, 6.93, 13.091], [9.45, 2.54, 5.704], [2.49, 1.681, 7.194], [8.608, 7.476, 11.09], [7.912, 9.303, 5.982], [6.997, 7.746, 10.956], [6.632, 8.957, 9.944], [9.066, 6.73, 6.695], [5.119, 4.514, 13.547], [4.341, 6.862, 6.992], [4.889, 5.607, 6.087], [0.835, 7.483, 14.746], [9.337, 5.275, 6.014], [9.706, 3.777, 9.231], [2.87, 1.24, 13.78], [0.046, 7.358, 7.025], [2.499, 5.606, 10.064], [9.199, 4.991, 10.155], [7.828, 9.237, 7.615], [8.87, 8.589, 20.805], [4.625, 4.955, 14.996], [3.979, 8.063, 13.942], [-0.517, -0.16, 20.525], [6.202, 6.839, 21.896], [5.05, 1.589, 22.335], [3.611, 1.587, 20.816], [2.242, 8.581, 22.278], [1.44, 8.976, 14.798], [-0.202, 5.09, 22.341], [3.958, -0.361, 16.717], [5.051, 5.093, 22.335], [4.724, 2.963, 13.357], [8.737, 1.523, 18.672], [6.203, 3.34, 21.901], [2.241, 5.084, 22.289], [3.546, 8.485, 18.671], [-0.516, 3.338, 20.528], [8.868, 1.59, 20.808], [2.098, 6.918, 18.184], [2.205, -0.162, 20.33], [4.731, 3.337, 20.519], [2.242, 1.58, 22.294], [4.182, 5.63, 12.664], [8.869, 5.09, 20.804], [3.146, 1.687, 18.638], [-0.201, 1.587, 22.345], [8.115, 3.834, 16.205], [5.555, 3.569, 17.709], [1.887, 6.485, 13.931], [8.634, 6.996, 16.623], [1.359, 0.43, 14.71], [8.517, 4.057, 14.069], [-0.2, 4.604, 15.005], [9.855, 4.971, 16.879], [4.732, 6.836, 20.51], [3.614, 5.086, 20.815], [2.208, 6.825, 20.329], [7.49, 1.593, 22.273], [7.398, 6.914, 18.234], [6.337, 8.788, 18.047], [2.681, 3.837, 16.496], [0.951, 6.835, 21.914], [0.949, 3.334, 21.921], [7.458, 3.339, 20.316], [3.306, 5.121, 18.712], [4.392, 4.95, 16.904], [7.458, -0.156, 20.316], [6.199, -0.16, 21.898], [8.377, 5.058, 18.555], [2.502, -0.18, 18.088], [7.49, 8.59, 22.266], [1.863, 3.473, 18.229], [0.786, 5.379, 18.326], [7.667, -0.153, 18.15], [2.206, 3.327, 20.337], [-0.2, 8.587, 22.342], [3.615, 8.586, 20.807], [0.214, 0.522, 12.898], [0.951, -0.165, 21.916], [9.829, 7.643, 14.166], [-0.514, 6.84, 20.52], [7.417, 3.084, 17.956], [5.051, 8.589, 22.328], [7.49, 5.093, 22.268], [8.789, 8.5, 18.749], [7.461, 6.837, 20.313], [3.361, 6.876, 16.638], [5.782, 6.426, 17.301], [4.729, -0.161, 20.514], [8.254, 8.635, 14.91], [4.798, 8.342, 16.784], [6.709, 4.702, 13.509], [8.92, 9.671, 16.498], [1.042, 8.722, 18.182], [1.355, 0.647, 16.737], [6.259, 8.582, 15.22], [-0.357, 1.486, 16.924], [8.337, -0.308, 13.761], [10.003, 8.805, 11.047], [1.753, 4.529, 14.901], [5.442, 9.068, 13.562], [0.524, 1.063, 11.13], [-0.498, 8.316, 17.306], [4.745, 1.609, 17.215], [4.649, 5.492, 10.797]]}, "run_times": ["melt and quench of 2 cells with the learned potential PET-MAD, 64 runs (158 atoms): 2,067 to 6,569 s each on 4 vCPUs (AMD EPYC, Intel Xeon).", "r²SCAN relaxation, 126 runs (158 atoms): 96 to 869 s each on 16 vCPUs (AMD EPYC, Intel Xeon).", "HSE06 single point, 4 runs (158 atoms): 362 to 880 s each on 16 vCPUs (AMD EPYC, Intel Xeon)."]}